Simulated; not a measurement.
{"formula": "BaLa2Zn", "space_group": "P4/mmm", "property": "altermagnetism and spin splitting", "method": {"name": "r²SCAN", "program": "dft", "known_error": "Its classing of a given order agreed with a second analysis for all 137 antiferromagnets in our tests, so it is as sure as the calculated order and structure."}, "caution": "The crystal's structure or ground state is in some doubt; see the notes after the results.", "values": {"is_altermagnet": false, "largest_spin_moment_within_a_sphere_μB": 0.1}, "structure": {"cell": {"a": 3.896, "c": 10.029}, "sites": [["Ba", "1a", 0, 0, 0], ["La", "2h", 0.5, 0.5, 0.3394], ["Zn", "1b", 0, 0, 0.5]], "relaxed_in": "r²SCAN", "starting_structure": "a calculated one from the Alexandria database"}, "ground_state": {"method": "r²SCAN", "program": "dft", "energy_above_hull_meV_per_atom": 75, "magnetic_order": "antiferromagnetic"}, "notes_on_the_results": {"notes": ["In the calculated order, spins are opposed in all of the La–La pairs at 3.22 Å and in all at 3.90 Å. The real crystal's pattern can be another.", "It isn't an altermagnet, since a translation takes one spin's atoms to the other's, which makes the two spins' bands the same at every k-point. None of the orders that were searched is one.", "The remaining notes are on the crystal's structure and ground state.", "DFT often gives a metal weak moments that the real one lacks, so this one's may not be real."]}}